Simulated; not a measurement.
{"formula": "NaF", "space_group": "Fm-3m", "property": "an insulator's quasiparticle gap, as photoemission measures it", "method": {"name": "G₀W₀, starting from the crystal as relaxed in r²SCAN", "program": "dft", "settings": {"start": "HSE06"}, "as_run": ["G₀W₀ from HSE06, by the DFT code, on the structure that r²SCAN relaxed in the DFT code, with the screening's full dependence on frequency and without spin–orbit coupling or phonons."], "by_quantity": ["band gap, least direct gap: G₀W₀ from HSE06"], "in_general": "One step of many-body perturbation theory corrects a starting functional's band edges for screened exchange and correlation. Excitons, phonons and spin–orbit coupling, which usually lower absorption edges, are left out. Started from r²SCAN it averaged 0.1 eV above 24 simple solids' measured gaps, and started from HSE06 0.3, scattering by 0.2. From r²SCAN, shallow filled d levels left gaps too narrow, by 1.4 eV in CuCl and 0.5 in ZnO, probably partly because our basis is incomplete. The DFT code calculates the quasiparticle levels. Our own scripts extrapolate them in plane waves and k-points, interpolate the corrections onto the crystal's denser bands, and for heavy atoms may estimate spin–orbit coupling from its effect in r²SCAN."}, "notes": ["G₀W₀ from HSE06, by the DFT code, on the structure that r²SCAN relaxed in the DFT code, with the screening's full dependence on frequency and without spin–orbit coupling or phonons."], "structure": {"cell": {"a": 4.594}, "sites": [["Na", "4a", 0, 0, 0], ["F", "4b", 0.5, 0.5, 0.5]], "relaxed_in": "r²SCAN", "starting_structure": "a measured one from the Crystallography Open Database"}, "values": {"band_gap_by_G₀W₀_from_HSE06_in_eV": 12.37, "least_direct_gap_by_G₀W₀_from_HSE06_in_eV": 12.37, "excess_of_the_least_direct_gap_over_the_band_gap_by_G₀W₀_from_HSE06_in_eV": 0}, "notes_on_the_results": {"notes": ["Band gap by G₀W₀: 12.37 eV, direct, at Γ. Other k-points, in another valley or along a flat band, lie so near an edge in energy that whether the gap is direct is too close to tell. Taken at face value, the valence band is 0.04 eV lower at a point near k = (0.15, 0.15, 0) than at Γ. Here k is in the reciprocal axes of the conventional cell.", "In HSE06, G₀W₀'s two edge states lie 8.64 eV apart. With bare exact exchange in place of HSE06's exchange and correlation they would lie 18.6 eV apart, so screening takes back 6.2 eV. The quasiparticles' weights Z are 0.84 at the top and 0.92 at the bottom.", "Convergence: 512 k-points, with the screening and the empty bands cut off at 100 eV, give an unconverged 11.55 eV. Extrapolating the mesh, from 128 and 512 points, changes that by −0.01 eV. Extrapolating the basis, by runs with harder PAW files and cutoffs of up to 600 eV on a coarser mesh, from r²SCAN, changes it by +0.83 eV. The numerical error is about ±0.09 eV, mostly from the basis."], "on_the_method": {"caveats": ["The numerical error is about ±0.09 eV, mostly from the basis."], "uncertainty_of_the_calculation": {"band gap": "0.09 eV"}}}, "run_times": {"this_calculation": ["G₀W₀@HSE06 quasiparticle energies with their ground state, 2 runs (2 atoms, 63 bands, 100 eV screening cutoff): 10 s (128 k-points) and 47 s (8×8×8 k-mesh) on 4 vCPUs (Intel Xeon).", "G₀W₀@r²SCAN quasiparticle energies with their ground state, 4 runs (2 atoms, 16 k-points): from 1 s (63 bands, 100 eV screening cutoff) to 40 s (817 bands, 600 eV screening cutoff) on 4 vCPUs (Intel Xeon), summing to 54 s.", "r²SCAN single point with band energies (2 atoms, 7×7×7 k-mesh, bands at 25 k-points): 1 s on 4 vCPUs (Intel Xeon).", "Together these used 7.5 vCPU-minutes."]}}